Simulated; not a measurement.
{"formula": "Ag4P2S7", "space_group": "C2/c", "property": "point defect", "of": {"defect": "F on S's site", "site": ["S", "8f", 0.0047, 0.3654, 0.5993]}, "method": {"name": "HSE06 supercell at one k-point, with the atoms held where r²SCAN left them after a search in PBEsol, and corrected for its size", "program": "VASP 6.6.1, with our DFT code for the band gap and the permittivities, and pydefect 0.10.1 for the correction"}, "notes": ["Only the nearest neighbours are listed, so longer bonds may be left out.", "The remaining notes are on the crystal's structure and ground state.", "r²SCAN puts Cu's and Ag's filled d levels too high, so such a compound's gap is typically 0.6 to 1.1 eV too narrow, and can close."], "caution": "Some of these results are doubtful; see the notes after them.", "values": {"host_band_gap_eV": 2.9, "stable_charges": [1, -1], "transition_levels": [{"charges": "+1/-1", "above_valence_band_eV": 1.71, "below_conduction_band_eV": 1.19}]}, "structure": {"cell": {"a": 10.881, "b": 6.547, "c": 16.333, "beta": 106.73}, "sites": [["Ag", "8f", 0.0394, 0.2153, 0.0538], ["Ag", "8f", 0.2421, 0.2084, 0.662], ["P", "8f", 0.1088, 0.1779, 0.8567], ["S", "4e", 0, -0.0024, 0.25], ["S", "8f", 0.0047, 0.3654, 0.5993], ["S", "8f", 0.1731, 0.064, 0.4359], ["S", "8f", 0.2439, 0.1786, 0.1766]], "relaxed_in": "r²SCAN", "starting_structure": "a measured one from the Crystallography Open Database"}, "ground_state": {"method": "r²SCAN", "program": "our DFT code", "energy_above_hull_meV_per_atom": 0, "magnetic_order": "none"}, "notes_on_the_results": {"notes": ["Charges from +1 to −1 were calculated, in a supercell of 78 atoms whose images lie 10.9 Å apart. There, at one mean-value k-point, away from Γ, VASP relaxed twelve defect structures with PBEsol, and then, with r²SCAN, the best at each charge that the defect held. A relaxation stops, often at its first step in the second functional, once it is predicted to gain under 4 meV more in the first or 8 meV in the second, and that gain is counted. One that runs out of steps may have up to 50 meV left. The size correction (after Kumagai and Oba) uses a static permittivity of 8.6 to 11.7 by axis. Of three sites it is on the one that is lowest at a charge of +1, by 0.07 and 0.73 eV in PBEsol. Its other charges were started only there, and on another site its levels may differ. Of the four sites that S has, only three were calculated.", "VASP then ran HSE06 on three of the defect's structures and on the perfect cell, with the atoms held. Those are the states that were stable in r²SCAN or might become so, and the hybrid hasn't tested any other charge. The valence-band top is the perfect cell's highest level, moved by r²SCAN's step from its k-point to the true top, and the gap of 2.9 eV is HSE06's by our DFT code.", "As the Fermi level rises through the gap, the defect's charge goes from +1 to −1. (+1/−1) lies 1.71 eV above the valence-band top and 1.19 eV below the conduction-band bottom. It takes more than one electron at once (negative U), and there the charge 0 lies 0.38 eV higher.", "Counting from the valence-band top, the study from r²SCAN's energies, in the same gap, has (+1/−1) at 1.65 eV.", "At a charge of +1, it has 1 P at 1.59 Å, where S had 1 P at 2.01 Å and 2 Ag at 2.60 to 2.69 Å (of which 2 Ag are now 3.57 to 3.79 Å away), and lies 0.6 Å off the site, and one Ag atom has moved 1.2 Å away from the defect's site. At a charge of −1, it has 1 P at 1.68 Å and 1 Ag at 2.62 Å, where S had 1 P at 2.01 Å and 2 Ag at 2.60 to 2.69 Å (of which 1 Ag is now 4.05 Å away), and lies 1.3 Å off the site.", "HSE06 often makes so wide a gap too narrow, by a few tenths of an eV or, in the widest, by over 2 eV, so levels may lie further from one edge or both than is given, and one just inside the true gap may be missed."], "on_the_method": {"known_error": "Twenty donors' levels were 0.13 eV from measured ones on average, but the eight deeper than 0.1 eV were 0.3 off and the worst 1.2."}}, "run_times": {"this_property": ["Our DFT code, r²SCAN single point (26 atoms, 15 k-points): 15 s on 4 vCPUs (AMD EPYC).", "Our DFT code, HSE06 single point with band energies (26 atoms, 15 k-points, bands at 2 k-points): 4.5 min on 16 vCPUs (AMD EPYC).", "Our DFT code, r²SCAN single point with band energies (26 atoms, 36 k-points, bands at 4 k-points): 11 s on 16 vCPUs (AMD EPYC).", "Our DFT code, r²SCAN DFPT Γ-point phonons, permittivity and Born charges with their ground state (26 atoms, 32 k-points, further k-points of its own for the field's response): 2.5 min on 16 vCPUs (AMD EPYC).", "pydefect, finite-size charge corrections, 13 runs: 2 to 3 s each on 4 vCPUs, summing to 29 s.", "Its runs, timed or not, include those on the perfect crystal, and the semilocal search for the defect's structures."]}}